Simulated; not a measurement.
{"formula": "Li2ZnMn3O8", "space_group": "P2_13", "property": "orbital make-up of the electronic states", "method": {"name": "r²SCAN+U (U = 1.7 eV on Mn), with Löwdin's projections of the states", "program": "our DFT code", "known_error": "In our tests on eleven compounds of Cr to Ni, VASP's U, which acts on other orbitals than our DFT code's, gave the d states 1 to 9 points more of the valence edge, in one made the lowest empty state another band's, and moved the d states' centre up by up to 0.4 eV and the anion's p down by up to 0.6 in the five where those were compared, while another choice of orbitals often changes a share by 10 to 60% of itself."}, "notes": ["Our DFT code projects the states on free atoms' orbitals, made orthogonal by Löwdin's method, and our own script averages over energy, so counts and shares are approximate.", "A shell's centre is the mean energy of the middle 80% of its filled states, over all its element's atoms, and its marks are the means around their 10% and 90% points. Its count includes its share of the bonds, so a formally empty shell has one too.", "What a shell has below the lowest energy that is counted, as in the 2s bands of N, O and F, is left out, so its count can be short.", "In our tests against measurement (in arXiv:1505.05245 and arXiv:2007.11150), r²SCAN put the d states of Zn and Cd 1.6 to 3.2 eV too high.", "Energies are from the valence-band top, and states are counted down to −12 eV, or −17 for Zn 3d. A shell may have gaps between its marks, so its centre is a mean and needn't be a level. Weight in a distant band can pull a mark far out, and the centre too.", "The U lowers the filled states of the shell that it acts on and raises the empty ones, so these figures depend on its size.", "The shares of the highest filled and the lowest empty state are means over any states that are degenerate with them. Those within 0.3 eV can differ, since a flatter band nearby can outweigh that state.", "The rest of the states lies in shells that aren't named, such as most elements' outer s, or in no orbital, as between the atoms. Most metals' empty p shells aren't projected on, so their neighbours' counts and shares take in part of that weight.", "The remaining notes are on the crystal's structure and ground state.", "In our tests on oxides, the gap in r²SCAN with a U missed measured ones by 0.5 eV on average, and was about as often too wide as too narrow.", "r²SCAN+U can choose the wrong magnetic order, or give one to a crystal that really has none."], "structure": {"cell": {"a": 8.162}, "sites": [["Li", "4a", 0.0037, 0.0037, 0.0037], ["Li", "4a", 0.6253, 0.6253, 0.6253], ["Zn", "4a", 0.2456, 0.2456, 0.2456], ["Mn", "12b", 0.125, 0.1287, 0.6267], ["O", "4a", 0.3853, 0.3853, 0.3853], ["O", "4a", 0.8647, 0.8647, 0.8647], ["O", "12b", 0.1006, 0.1274, 0.3914], ["O", "12b", 0.1215, 0.1499, 0.8559]], "relaxed_in": "r²SCAN+U (U = 1.7 eV on Mn)", "starting_structure": "a calculated one from the Materials Project"}, "values": {"filled_shells": {"Zn 3d": {"electrons_per_atom": 9.9, "centre_eV": -4.39, "lower_mark_eV": -5.5, "upper_mark_eV": -2.1}, "Mn 3d": {"electrons_per_atom": 4.8, "centre_eV": -3.77, "lower_mark_eV": -5.9, "upper_mark_eV": -1.2}, "O 2p": {"electrons_per_atom": 5.0, "centre_eV": -2.77, "lower_mark_eV": -5.4, "upper_mark_eV": -0.6}}, "shares_within_0.3_eV_of_the_valence_band_top_percent": {"O 2p": 78, "Mn 3d": 17, "Zn 3d": 3, "the rest": 2}, "shares_within_0.3_eV_of_the_conduction_band_bottom_percent": {"Mn 3d": 54, "O 2p": 34, "the rest": 12}, "shares_of_the_highest_filled_state_percent": {"O 2p": 76, "Mn 3d": 20, "Zn 3d": 3, "the rest": 2}, "shares_of_the_lowest_empty_state_percent": {"Mn 3d": 55, "O 2p": 29, "the rest": 16}, "other_spins_edge_below_the_valence_band_top_eV": 0.46, "other_spins_edge_above_the_conduction_band_bottom_eV": 0.82, "top_and_bottom_have_opposite_spins": false}, "ground_state": {"method": "r²SCAN+U", "program": "our DFT code", "energy_above_hull_meV_per_atom": 0, "magnetic_order": "ferromagnetic"}, "notes_on_the_results": {"notes": ["The remaining notes are on the crystal's structure and ground state.", "The gap depends on the magnetic order: on the k-points of the final runs in r²SCAN+U, an order with opposed spins at +5.4 meV per Mn has a gap about 0.4 eV wider than the given order's."]}, "run_times": {"this_property": ["Our DFT code, r²SCAN+U single point with density of states (56 atoms, 3×3×3 k-mesh, 7×7×7 k-mesh for the density of states, spin-polarised): 3.3 min on 16 vCPUs (AMD EPYC)."]}}